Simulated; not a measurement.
{"material": "amorphous SiO₂/largely crystalline HfO₂ with an oxide layer of 75% Sn and 25% Nd", "family": "dipole layers between amorphous silica and largely crystalline hafnia", "design": {"dopant": "Sn", "codopant": "Nd", "share": 25}, "added_cations_1e14_per_cm2": {"Nd": 1.81, "Sn": 5.44}, "method": "Learned potentials made this structure. NEP89 quenched the two films, and PET-MAD relaxed them, and then, with every mass set to 25 u, melted the middle of the stack at 5000 K, held it at 3200 K for 4.5 ps, cooled it to 1400 K in 9 ps and then to 100 K, and relaxed it. r²SCAN in our DFT code at 500 eV (PAW, Γ point, dipole correction) then relaxed it for up to 12 steps, towards 0.12 eV/Å. Atoms tagged 0 stayed where the potentials put them, and those tagged 2 moved as one body. The undoped stacks' and crystalline oxides' values were calculated beforehand in our DFT code, with the same PAW files. A threshold shift is the vacuum step of a blank, which is the same stack with a layer of HfO₂, less this stack's. The learned potential is poor for open 4f shells, so it melted La in place of Nd, and only the DFT relaxation tells the two apart. There Nd is trivalent, with its 4f electrons held in the core, so their levels are left out of the gap.", "check_against_measurements": "This method missed its check: for six elements, differences between mean shifts were 0.32 V off, where 0.25 was allowed and predicting no change gives 0.44. That supports a large change's direction, and not its size. The other quantities are unchecked. No measured shift was compared for Nd. No measured shift was compared for Sn.", "limits": "There is no silicon channel, gate metal or fixed charge, and the layer was put at the interface by hand. The potentials have no explicit long-range electrostatics. PET-MAD's energies favour large dipoles more than r²SCAN's do, so it probably exaggerates differences between layers. The slab's free faces can set its gap. The melt's height is fixed by an assumed volume for each oxide, which the added thickness mostly repeats.", "note": "This is one small glass. Its step scatters from glass to glass by 0.6 to 1.2 V, depending on the layer, so only the mean of many is a prediction. A state's shares are as our DFT code divides it among the atoms, and another division would give other shares.", "caution": "Some of these results are doubtful; see the notes after them.", "zero_of_the_shifts": "The blank only adds HfO₂ to HfO₂, which should shift nothing, yet its vacuum step lies 0.26 ± 0.05 V from that of the stack with no layer, for an unknown cause. So the zero of these shifts is unsure by about that much, and those from the blank were mostly more negative than the measured ones. This layer's mean shift is negative from the blank and positive from the stack with no layer, so the calculation doesn't show which way it moves a threshold.", "threshold_shift_of_all_cells_V": {"mean": -0.174, "standard_error": 0.07, "cells": 122, "mean_from_the_stack_with_no_layer": 0.072}, "r2SCAN": {"vacuum_step_hafnia_less_silica_eV": -0.505, "slab_gap_eV": 2.298, "highest_filled_state_shares": {"O": 0.96, "Si": 0.0, "Hf": 0.04, "Sn": 0.0, "Nd": 0.0}, "lowest_empty_state_shares": {"O": 0.6, "Si": 0.03, "Hf": 0.02, "Sn": 0.35, "Nd": 0.0}, "threshold_shift_V": -1.184, "largest_force_left_eV_per_angstrom": 1.008, "dopants": {"Nd": {"effective_coordination_number": 6.32, "oxygen_bond_angstrom": 2.426, "share_of_its_oxygens_on_Si": 0.15, "share_of_its_oxygens_on_Hf": 0.85}, "Sn": {"effective_coordination_number": 4.85, "oxygen_bond_angstrom": 2.019, "share_of_its_oxygens_on_Si": 0.35, "share_of_its_oxygens_on_Hf": 0.35}}, "Si_O_Si_bridges": 45, "oxygens_on_one_Si": 7, "O_O_bonds": 0}, "structure_from_the_learned_potentials": {"cell_angstrom": [10.5, 10.5, 29.0], "elements": "O O O O O O O O O Si O O Si Si O Si Si Si O O O O O O O Si O O O O O Si O O O O O O O O O O Si Si Si O Si O O O Si O O O Si Si O O Si Si Si O Si O Si Si O O Si O Si Si O Hf O O O O O O O Hf Hf O O O Hf Hf O Hf O O O Hf Hf O Hf O O O Hf O O O O O O Hf O O O O Hf O O Hf O Hf Hf O O O O Hf O Hf O O O O O Hf O Hf Hf O Hf Hf O Hf O Hf O O O O Sn O Sn O O Nd O O Sn O O Sn O O O O Nd O Sn O Sn", "tags": "10010001001010111010110111011000110111100011001000000010111011111011000022212112122111212112221111111212121121222111112212211211122222122122212211111111111111111111111", "positions_angstrom": [[2.308, 2.182, 10.262], [7.977, 2.748, 6.683], [0.426, 9.484, 7.265], [1.365, 7.689, 10.943], [2.584, 2.646, 5.555], [4.185, 0.449, 6.016], [9.515, 9.741, 5.078], [1.544, 5.63, 9.622], [2.039, 4.202, 7.581], [7.746, 1.691, 7.878], [0.456, 9.895, 11.891], [6.371, 1.012, 7.421], [2.681, 0.949, 9.274], [0.568, 9.525, 5.638], [5.578, 6.056, 10.616], [5.216, 4.937, 9.492], [1.649, 6.024, 11.182], [9.56, 9.828, 8.053], [6.658, 10.429, 10.008], [1.297, 8.131, 5.141], [8.717, 6.233, 9.843], [4.295, 0.785, 9.36], [8.597, 4.931, 5.441], [8.928, 8.19, 11.708], [7.656, 2.186, 9.436], [5.52, 10.435, 14.643], [0.085, 3.268, 6.053], [7.852, 5.82, 12.169], [3.166, 6.331, 11.773], [8.351, 9.051, 7.297], [9.152, 0.88, 7.883], [5.559, 10.349, 6.674], [1.849, 4.339, 11.714], [10.49, 5.949, 11.947], [2.138, 6.81, 7.317], [2.093, 10.057, 9.886], [9.683, 9.396, 9.579], [2.989, 9.287, 12.357], [9.33, 3.277, 12.887], [9.245, 4.48, 8.025], [2.243, 1.184, 7.707], [7.773, 6.522, 7.392], [8.99, 6.608, 11.378], [4.572, 8.988, 12.186], [9.147, 3.828, 6.517], [1.614, 5.299, 5.258], [3.047, 3.279, 11.228], [8.038, 7.598, 5.056], [1.598, 0.23, 5.305], [6.657, 4.666, 8.652], [1.607, 3.85, 6.063], [4.051, 5.562, 8.575], [10.165, 6.702, 6.421], [6.602, 9.758, 5.534], [7.412, 1.19, 10.7], [1.216, 6.734, 5.982], [4.29, 3.468, 18.085], [5.44, 10.017, 13.074], [5.223, 9.962, 9.416], [2.69, 1.112, 6.138], [4.727, 6.204, 11.982], [5.218, 5.078, 13.058], [9.546, 9.605, 11.169], [4.755, 8.93, 10.57], [1.787, 9.203, 11.251], [8.066, 5.465, 8.573], [4.365, 3.805, 10.337], [3.33, 2.148, 15.272], [8.619, 6.443, 6.019], [5.19, 9.317, 7.906], [2.451, 5.576, 8.329], [8.099, 9.102, 5.685], [5.576, 3.901, 22.127], [4.106, 7.401, 23.515], [2.81, 2.154, 23.89], [9.404, 2.04, 20.044], [5.253, 9.151, 23.94], [6.968, 5.629, 20.267], [4.268, 2.089, 20.197], [8.105, 3.902, 21.937], [6.666, 6.707, 15.522], [6.692, 5.651, 22.418], [1.442, 2.154, 22.415], [1.662, 2.335, 20.21], [9.803, 3.865, 18.373], [4.158, 4.606, 15.587], [1.443, 9.153, 22.412], [3.158, 3.909, 19.823], [0.004, 2.151, 23.941], [5.652, 2.11, 18.7], [5.17, 7.572, 12.736], [2.811, 9.156, 23.887], [2.809, 5.657, 23.888], [4.106, 0.401, 23.517], [0.406, 2.197, 18.614], [1.731, 5.568, 20.316], [8.272, 3.914, 19.793], [7.108, 0.559, 18.073], [6.789, 3.767, 14.521], [9.414, 8.958, 19.435], [3.138, 7.346, 19.732], [2.856, 7.403, 21.93], [9.73, 0.55, 18.006], [5.251, 5.65, 23.94], [1.52, 7.401, 18.484], [8.06, 5.654, 23.894], [6.931, 2.049, 20.297], [8.334, 0.308, 19.789], [0.326, 3.904, 22.128], [7.001, 9.17, 20.263], [0.327, 7.403, 22.127], [0.004, 9.153, 23.94], [9.357, 7.402, 23.52], [4.152, 7.328, 17.894], [10.063, 6.407, 17.128], [8.412, 0.164, 16.432], [8.821, 1.318, 14.957], [8.073, 7.377, 19.861], [4.105, 3.9, 23.518], [8.106, 0.403, 21.935], [1.248, 2.132, 16.668], [8.062, 2.154, 23.895], [8.107, 7.402, 21.936], [0.644, 9.214, 18.278], [1.673, 9.234, 20.249], [6.693, 2.153, 22.42], [4.223, 9.127, 19.801], [6.965, 3.65, 18.269], [1.496, 9.532, 16.471], [2.856, 0.403, 21.931], [5.578, 0.403, 22.128], [9.358, 0.401, 23.519], [0.327, 0.403, 22.124], [1.441, 5.654, 22.414], [3.176, 0.308, 19.912], [5.252, 2.152, 23.945], [6.694, 9.152, 22.417], [2.687, 0.555, 16.507], [5.58, 7.402, 22.127], [9.356, 3.902, 23.522], [8.062, 9.155, 23.893], [0.436, 5.619, 18.661], [2.853, 3.903, 21.933], [0.003, 5.653, 23.942], [1.882, 4.223, 18.096], [3.695, 2.654, 12.57], [7.793, 2.251, 13.61], [8.67, 0.442, 11.45], [10.387, 4.698, 13.618], [4.22, 5.598, 19.798], [4.217, 10.044, 15.503], [5.462, 5.458, 17.637], [6.749, 9.811, 15.533], [6.788, 2.045, 11.921], [2.41, 3.735, 16.171], [1.35, 4.764, 14.845], [5.91, 1.53, 14.524], [7.021, 5.646, 13.902], [4.253, 0.65, 17.972], [7.316, 7.316, 17.958], [9.26, 8.915, 16.338], [1.776, 0.46, 18.47], [5.471, 9.074, 17.706], [8.985, 5.847, 14.597], [8.519, 7.094, 16.256], [9.422, 5.819, 19.938], [4.703, 3.223, 14.168]]}, "structure_after_r2SCAN": {"cell_angstrom": [10.5, 10.5, 29.0], "elements": "O O O O O O O O O Si O O Si Si O Si Si Si O O O O O O O Si O O O O O Si O O O O O O O O O O Si Si Si O Si O O O Si O O O Si Si O O Si Si Si O Si O Si Si O O Si O Si Si O Hf O O O O O O O Hf Hf O O O Hf Hf O Hf O O O Hf Hf O Hf O O O Hf O O O O O O Hf O O O O Hf O O Hf O Hf Hf O O O O Hf O Hf O O O O O Hf O Hf Hf O Hf Hf O Hf O Hf O O O O Sn O Sn O O Nd O O Sn O O Sn O O O O Nd O Sn O Sn", "tags": "10010001001010111010110111011000110111100011001000000010111011111011000022212112122111212112221111111212121121222111112212211211122222122122212211111111111111111111111", "positions_angstrom": [[2.276, 2.163, 10.232], [7.977, 2.748, 6.683], [0.426, 9.484, 7.265], [1.488, 7.691, 10.955], [2.584, 2.646, 5.555], [4.185, 0.449, 6.016], [9.515, 9.741, 5.078], [1.596, 5.571, 9.663], [2.039, 4.202, 7.581], [7.746, 1.691, 7.878], [0.479, 9.895, 11.886], [6.371, 1.012, 7.421], [2.677, 0.928, 9.263], [0.568, 9.525, 5.638], [5.55, 6.018, 10.643], [5.206, 4.933, 9.499], [1.673, 6.048, 11.196], [9.56, 9.828, 8.053], [6.645, 10.373, 9.995], [1.297, 8.131, 5.141], [8.776, 6.252, 9.802], [4.286, 0.75, 9.393], [8.597, 4.931, 5.441], [9.011, 8.155, 11.704], [7.638, 2.151, 9.445], [5.841, 10.036, 14.428], [0.085, 3.268, 6.053], [7.898, 5.822, 12.091], [3.169, 6.112, 11.863], [8.351, 9.051, 7.297], [9.152, 0.88, 7.883], [5.559, 10.349, 6.674], [1.767, 4.198, 11.788], [10.564, 5.915, 11.904], [2.138, 6.81, 7.317], [2.065, 10.048, 9.858], [9.681, 9.428, 9.588], [3.047, 9.349, 12.318], [9.418, 3.079, 12.63], [9.245, 4.48, 8.025], [2.243, 1.184, 7.707], [7.773, 6.522, 7.392], [9.07, 6.578, 11.351], [4.595, 8.901, 12.105], [9.147, 3.828, 6.517], [1.614, 5.299, 5.258], [3.055, 3.198, 11.218], [8.038, 7.598, 5.056], [1.598, 0.23, 5.305], [6.657, 4.666, 8.652], [1.607, 3.85, 6.063], [4.051, 5.562, 8.575], [10.165, 6.702, 6.421], [6.602, 9.758, 5.534], [7.359, 1.145, 10.691], [1.216, 6.734, 5.982], [4.74, 2.78, 17.813], [5.626, 9.915, 12.809], [5.205, 9.914, 9.417], [2.69, 1.112, 6.138], [4.761, 6.076, 12.063], [5.365, 4.918, 13.022], [9.562, 9.588, 11.184], [4.721, 8.81, 10.484], [1.823, 9.23, 11.249], [8.066, 5.465, 8.573], [4.32, 3.787, 10.31], [3.65, 1.531, 14.99], [8.619, 6.443, 6.019], [5.19, 9.317, 7.906], [2.451, 5.576, 8.329], [8.099, 9.102, 5.685], [6.016, 3.156, 21.804], [4.546, 6.656, 23.191], [3.251, 1.409, 23.566], [9.813, 1.337, 19.717], [5.693, 8.406, 23.617], [7.411, 4.911, 19.871], [4.692, 1.349, 19.889], [8.546, 3.157, 21.614], [6.931, 6.239, 15.423], [7.133, 4.906, 22.095], [1.882, 1.409, 22.091], [2.089, 1.59, 19.876], [10.223, 3.209, 18.019], [4.374, 4.042, 15.432], [1.883, 8.408, 22.089], [3.586, 3.161, 19.514], [0.444, 1.406, 23.618], [6.064, 1.382, 18.382], [5.07, 7.498, 12.756], [3.252, 8.41, 23.564], [3.25, 4.912, 23.565], [4.546, -0.344, 23.194], [0.778, 1.456, 18.315], [2.15, 4.823, 20.002], [8.694, 3.189, 19.471], [7.468, -0.205, 17.754], [6.998, 3.388, 14.354], [9.888, 8.296, 19.192], [3.654, 6.659, 19.432], [3.296, 6.658, 21.607], [10.081, -0.166, 17.679], [5.691, 4.905, 23.616], [2.101, 6.615, 18.167], [8.501, 4.909, 23.57], [7.347, 1.318, 19.97], [8.728, -0.43, 19.469], [0.766, 3.158, 21.805], [7.483, 8.426, 19.972], [0.767, 6.658, 21.804], [0.445, 8.408, 23.617], [9.797, 6.657, 23.197], [4.635, 6.612, 17.611], [10.326, 6.416, 17.398], [8.79, -0.384, 16.096], [9.176, 0.938, 14.716], [8.596, 6.658, 19.532], [4.545, 3.155, 23.195], [8.546, -0.343, 21.612], [1.556, 1.409, 16.354], [8.503, 1.409, 23.571], [8.548, 6.656, 21.612], [1.069, 8.334, 17.971], [2.151, 8.447, 19.916], [7.134, 1.408, 22.096], [4.701, 8.459, 19.434], [7.412, 2.896, 17.928], [1.881, 8.77, 16.155], [3.296, -0.342, 21.608], [6.018, -0.342, 21.804], [9.799, -0.344, 23.195], [0.768, -0.343, 21.8], [1.882, 4.909, 22.091], [3.58, -0.41, 19.572], [5.693, 1.406, 23.621], [7.134, 8.407, 22.094], [2.984, -0.138, 16.218], [6.02, 6.656, 21.803], [9.796, 3.157, 23.198], [8.502, 8.41, 23.569], [0.86, 4.922, 18.443], [3.294, 3.158, 21.61], [0.444, 4.908, 23.619], [2.271, 3.495, 17.816], [3.734, 2.535, 12.505], [8.069, 1.89, 13.471], [8.62, 0.392, 11.504], [10.737, 4.289, 13.339], [4.655, 4.86, 19.52], [4.565, 9.446, 15.206], [5.905, 4.764, 17.497], [7.09, 9.327, 15.164], [6.776, 1.994, 11.929], [2.665, 3.057, 15.89], [1.383, 4.165, 14.87], [6.248, 1.133, 14.49], [7.248, 5.246, 13.783], [4.607, -0.038, 17.636], [7.625, 6.757, 17.727], [9.528, 8.385, 15.698], [2.115, -0.305, 18.164], [5.831, 8.406, 17.277], [9.272, 5.323, 14.477], [8.852, 6.576, 16.06], [9.893, 5.024, 19.769], [4.993, 2.758, 14.01]]}, "notes_on_the_results": {"known_limit": "Where our DFT code holds a lanthanide's 4f shell in the core, it uses pslibrary's PAW files with an added f projector. That projector was set by agreement with VASP, so a repeat in VASP isn't wholly independent. "}, "run_times": ["melt and quench of 2 cells with the learned potential PET-MAD, 64 runs (167 atoms): 2,183 to 5,127 s each on 4 vCPUs (AMD EPYC, Intel Xeon).", "r²SCAN relaxation in our DFT code, 128 runs (167 atoms): 126 to 1,354 s each on 16 vCPUs (AMD EPYC, Intel Xeon).", "HSE06 single point in our DFT code, 3 runs (167 atoms): 932 to 1,155 s each on 16 vCPUs (Intel Xeon)."]}